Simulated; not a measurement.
{"formula": "Ba3Ti3O8", "space_group": "P-1", "property": "altermagnetism and spin splitting", "method": {"name": "r²SCAN+U (U = 1.4 eV on Ti)", "program": "dft", "known_error": "Its classing of a given order agreed with a second analysis for all 137 antiferromagnets in our tests, so it is as sure as the calculated order and structure."}, "notes": ["These values belong to the calculated collinear order, which may well not be the real one, and another order would have others.", "The remaining notes are on the crystal's structure and ground state.", "r²SCAN+U can choose the wrong magnetic order, or give one to a crystal that really has none.", "A U can give moments to a compound with one d electron that really has none, as it does the metal SrVO₃, and VO₂, whose ions really pair.", "With a U, an order of the d orbitals can distort a crystal far more than it really does."], "caution": "The crystal's structure or ground state is in some doubt; see the notes after the results.", "structure": {"cell": {"a": 5.642, "b": 5.744, "c": 6.998, "alpha": 87.88, "beta": 89.24, "gamma": 61.1}, "sites": [["Ba", "1a", 0, 0, 0], ["Ba", "2i", 0.3364, 0.3288, 0.6694], ["Ti", "1b", 0, 0, 0.5], ["Ti", "2i", 0.3194, 0.3631, 0.1847], ["O", "1c", 0, 0.5, 0], ["O", "1e", 0.5, 0.5, 0], ["O", "2i", 0.1682, 0.6586, 0.335], ["O", "2i", 0.1685, 0.161, 0.3252], ["O", "2i", 0.3476, 0.8353, 0.6795]], "relaxed_in": "r²SCAN+U (U = 1.4 eV on Ti)", "starting_structure": "a calculated one from the Materials Project"}, "values": {"is_altermagnet": false, "largest_spin_moment_within_a_sphere_μB": 0.64}, "ground_state": {"method": "r²SCAN+U", "program": "dft", "energy_above_hull_meV_per_atom": 23, "magnetic_order": "antiferromagnetic"}, "notes_on_the_results": {"notes": ["In the calculated order, spins are opposed in all of the Ti1–Ti1 pairs at 5.64 Å and in none at 5.74 Å. An element's sites are numbered as they come in the structure. The real crystal's pattern can be another.", "It isn't an altermagnet, since a translation takes one spin's atoms to the other's, which makes the two spins' bands the same at every k-point. None of the orders that were searched is one.", "The remaining notes are on the crystal's structure and ground state.", "The crystal's relaxation began in space group C2/m with 14 atoms in the primitive cell, and didn't keep that symmetry.", "The lowest calculated mixture of competing phases rests on the fitted energy of Ti, with which that metal's compounds are usually off by 0.1 eV for each of its atoms, and seldom by over 0.3. Alloys and other metal-rich compounds of Ti are left out in r²SCAN+U, and one of them might lower the mixture."]}}